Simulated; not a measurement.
{"formula": "SrBiO2(NO3)", "space_group": "Cm", "property": "second-order optical susceptibility", "method": {"name": "r²SCAN perturbation theory to third order, for the electrons at low frequency with the ions held", "program": "The DFT code, with our own scripts for the figures over directions", "known_error": "In our tests on 17 crystals with gaps over 1.5 eV in r²SCAN, a main entry was typically 15% from the one measured with infrared light and at worst 3 times it, in NaNO₂, and small entries were far rougher."}, "notes": ["The response has local fields but no excitons, and keeps r²SCAN's own gap, which is about 2.4 eV on its k-mesh, though a mesh can miss the band edges.", "d is half of χ⁽²⁾, in Voigt's notation with x, y and z along a, b and c. Symmetry, and Kleinman's at low frequency, gives the entries that aren't listed, and all change sign in the inverted crystal.", "A powder's d is Kurtz and Perry's root mean square over orientations, which ignores phase matching. The largest d is a size, without its sign.", "Miller's ratio is the powder's d over the cube of the mean linear susceptibility.", "Where a cation has a lone pair, as Pb, Bi and Sn can, r²SCAN can greatly overstate the polar distortion, as it did in PbTiO₃ and Sn₂P₂S₆.", "The tests that give the known error had no compound of Bi.", "The values leave out spin–orbit coupling."], "caution": "The crystal's structure or ground state is in some doubt; see the notes after the results.", "values": {"powder_d_pm_per_V": 2.98, "largest_d_with_pump_and_harmonic_polarised_alike_pm_per_V": 4.48, "light_polarised_for_that_d": "at θ = 73° from z and φ = 132° from x", "d_pm_per_V": {"d11": -3.85, "d32": 2.43, "d12": -2.38, "d33": 0.56, "d31": 0.32, "d13": 0.25}, "refractive_indices_for_light_polarised": {"at θ = 2° from z and φ = 180° from x": 1.789, "along b": 1.844, "at θ = 88° from z and φ = 0° from x": 1.924}, "miller_ratio_pm_per_V": 0.207}, "structure": {"cell": {"a": 5.688, "b": 14.469, "c": 5.83, "beta": 89.49}, "sites": [["Sr", "4b", 0, 0.1569, 0], ["Bi", "4b", -0.0013, 0.3187, 0.5029], ["N", "2a", 0.4791, 0, 0.9708], ["N", "2a", 0.9818, 0, 0.4744], ["O", "2a", 0.2828, 0, 0.8747], ["O", "2a", 1.0501, 0, 0.2674], ["O", "4b", 0.075, 0.4246, 1.0183], ["O", "4b", 0.2474, 0.2484, 0.2722], ["O", "4b", 0.2476, 0.2493, 0.7328], ["O", "4b", 0.4477, 0.4249, 0.5736]], "relaxed_in": "r²SCAN", "starting_structure": "a calculated one from the Materials Project"}, "ground_state": {"method": "r²SCAN", "program": "dft", "energy_above_hull_meV_per_atom": 0, "magnetic_order": "none"}, "notes_on_the_results": {"notes": ["The remaining notes are on the crystal's structure and ground state.", "The crystal's relaxation moved far from the starting structure.", "Learned potentials relaxed some other structures of this formula and put them higher, and DFT didn't calculate them, so one may still be lower.", "Without spin–orbit coupling, a wide gap in r²SCAN of an oxide of Bi is typically within about 10% of the measured edge of absorption."]}, "run_times": {"this_property": ["r²SCAN DFPT Raman tensors and χ⁽²⁾ with their ground state (16 atoms, 4×4×4 k-mesh, further k-points of its own for the field's response): 86 s on 16 vCPUs (AMD EPYC)."]}}